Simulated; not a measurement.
{"material": "amorphous Si₀.₆Ge₀.₄O₂ on monolayer MoS₂", "family": "amorphous insulators on monolayer channels", "design": {"channel": "MoS2", "host": "Si", "guest": "Ge", "share": 0.4, "nitrogen": 0}, "what": "one periodic stack of amorphous Si₀.₆Ge₀.₄O₂ and monolayer MoS₂, with two interfaces", "formula": "Mo12Ge17H8O88S24Si25", "method": "A stack is periodic, with one perfect trigonal prismatic sheet of 12 formula units between the two faces of a film of the insulator. The film was melted and quenched alone by the learned potential PET-MAD, with every mass set to 25 u, and four hydrogens on each face, which extra anions balance (two H₂O in an oxide). Restraints kept it within 21 Å, the anions apart, and each hydrogen on an anion near its face. That potential, with D3's dispersion, laid the sheet on the film and set the stack's height. Then r²SCAN+rVV10 relaxed its atoms for up to about eight steps at Γ, and r²SCAN at one other k-point lined up the sheet and the film's middle by the potentials at their atoms. The insulator's edges are medians over 6 cells of the glass alone, which PET-MAD quenched and r²SCAN relaxed. They are from PBE0 with 1/ε∞ of exact exchange, in one snapshot of PET-MAD's zero-point and 300 K vibrations. The sheet is cut from the 2H crystal, as r²SCAN+rVV10 relaxes that. Its edges are the free sheet's in HSE06, each moved as spin–orbit coupling moves r²SCAN's. The code is our DFT code, but for the crystal, the spin–orbit shifts and the glass's ε∞, which are VASP's.", "check_against_measurements": {"summary": "This method failed its check, against 20 barriers for holes by photoemission on MoS₂ and WS₂ of one or more layers. A change of insulator was 1.31 eV off (root mean square), where 0.5 was allowed and predicting no change gives 1.28. The values were 1.0 eV off, and the worst, one each of TiO₂ and ZnO, 2.5 eV. Three changes of channel on silica were 0.95 eV off, against 0.57. Six conduction edges by internal photoemission were from 0.4 eV too low to 1.4 eV too high. These figures are from before hydrogen was tethered to the anions in the melt. The channel's gap, which the barrier for electrons subtracts, is unchecked, as are the density, the permittivity and the bonds.", "properties": {}}, "caveats": ["The barriers rest on the dipoles of the film's faces, which the potential and the assumed amount of hydrogen set, and the standard errors leave that out. The potential feels no long-range field, and nothing keeps a film unpolarised. So a stack's barriers are for the film's middle, between faces whose own can differ by 2 eV. An insulator that is grown on a sheet may meet it quite differently, and its screening of the sheet's gap isn't included.", "A stack has a gap if r²SCAN gives it over 0.3 eV at its one k-point. The others are averaged in, and the mean is unsound if they are the majority.", "By our own rule, a cell is partly crystallised if its cations' strongest Bragg peak is over half a perfect crystal's. Glassy ones have 0.15 to 0.4 of it, and some lie between.", "The hybrid's gaps of these glasses can miss those of real films by about 2 eV either way. Silica's is 9.9 eV against a measured 8.9 (Afanas'ev and Stesmans, 2000).", "The quick quench leaves defects in some films, such as molecules of water, or silicon with under four anions."], "against_photoemission": "This very pair wasn't compared. In the check's SiO₂ on monolayer MoS₂, the insulator's conduction edge over the channel's valence edge is 1.41 eV above one group's measured value. In the check's SiO₂ on multilayer MoS₂, the insulator's conduction edge over the channel's valence edge is 0.97 eV above one group's measured value. This design may miss by another amount.", "this_stack": {"electron_barrier_ev": 1.625, "hole_barrier_ev": 4.828, "r2scan_gap_at_one_k_point_ev": 0.069}, "mean_of_all_stacks": {"electron_barrier_ev": 2.723, "hole_barrier_ev": 3.731, "percent_with_a_gap": 62.5}, "partly_crystallised": false, "strongest_bragg_peak_of_the_cations": 0.203, "closest_pair_across_without_hydrogen": {"atoms": "S–O", "angstrom": 2.86}, "hydrogens_on_no_anion": 0, "oxygens_with_two_or_more_hydrogens": 0, "silicons_with_under_four_anions": 0, "quench_ps": 14.1, "structure_from_learned_potential": {"lattice_angstrom": [[11.0, 0.0, 0.0], [-5.5, 9.526, 0.0], [0.0, 0.0, 28.633]], "sites_fractional": [["Mo", 0.1855, 0.6495, 0.0517], ["S", 0.8532, 0.3173, 0.9977], ["S", 0.8514, 0.3139, 0.1065], ["Mo", 0.3519, 0.9823, 0.0511], ["S", 0.018, 0.6482, 0.9978], ["S", 0.0205, 0.651, 0.1065], ["Mo", 0.1844, 0.1493, 0.0516], ["S", 0.8515, 0.8143, 0.9973], ["S", 0.8526, 0.8176, 0.1059], ["Mo", 0.3507, 0.4826, 0.0517], ["S", 0.0193, 0.1509, 0.997], ["S", 0.0175, 0.1488, 0.1057], ["Mo", 0.5183, 0.8156, 0.0507], ["S", 0.1844, 0.4827, 0.9975], ["S", 0.1846, 0.4833, 0.1061], ["Mo", 0.5178, 0.3159, 0.0521], ["S", 0.185, 0.9828, 0.9973], ["S", 0.1856, 0.9827, 0.1057], ["Mo", 0.6854, 0.6498, 0.0523], ["S", 0.3517, 0.3163, 0.9977], ["S", 0.3504, 0.316, 0.1063], ["Mo", 0.853, 0.9826, 0.0507], ["S", 0.519, 0.6481, 0.9972], ["S", 0.5176, 0.6503, 0.106], ["Mo", 0.6859, 0.1492, 0.0512], ["S", 0.351, 0.8154, 0.9968], ["S", 0.3532, 0.817, 0.1055], ["Mo", 0.8534, 0.4826, 0.0529], ["S", 0.519, 0.1509, 0.997], ["S", 0.5182, 0.1486, 0.1053], ["Mo", 0.0185, 0.8156, 0.0517], ["S", 0.6874, 0.4832, 0.9998], ["S", 0.6849, 0.4828, 0.107], ["Mo", 0.0186, 0.316, 0.0518], ["S", 0.6859, 0.983, 0.9965], ["S", 0.6868, 0.9813, 0.1042], ["O", 0.2667, 0.0727, 0.2243], ["O", 0.7475, 0.1538, 0.7096], ["Si", 0.4034, 0.5537, 0.7597], ["Ge", 0.7703, 0.3412, 0.3657], ["O", 0.1271, 0.5077, 0.4945], ["Si", 0.4751, 0.7925, 0.493], ["Si", 0.9518, 0.7398, 0.7591], ["Si", 0.7139, 0.6552, 0.6222], ["O", 0.392, 0.9665, 0.863], ["O", 0.3309, 0.7013, 0.3022], ["O", 0.8638, 0.2179, 0.5404], ["Si", 0.9425, 0.9123, 0.6804], ["Ge", 0.0251, 0.2194, 0.8203], ["O", 0.1494, 0.1618, 0.82], ["Si", 0.4222, 0.5175, 0.2493], ["O", 0.3341, 0.574, 0.2188], ["Ge", 0.0293, 0.9844, 0.8371], ["O", 0.8811, 0.4644, 0.5531], ["O", 0.7842, 0.6975, 0.7624], ["Si", 0.4618, 0.1658, 0.3471], ["O", 0.21, 0.6838, 0.7019], ["O", 0.6049, 0.3158, 0.3623], ["O", 0.5755, 0.1316, 0.7836], ["O", 0.9751, 0.2567, 0.7679], ["O", 0.5382, 0.2354, 0.2175], ["Si", 0.9551, 0.8106, 0.2656], ["O", 0.1339, 0.6439, 0.4129], ["Si", 0.6604, 0.4257, 0.88], ["O", 0.0334, 0.5375, 0.6336], ["Si", 0.3071, 0.121, 0.441], ["O", 0.0217, 0.1501, 0.4927], ["Si", 0.3515, 0.8146, 0.8397], ["O", 0.7738, 0.3119, 0.6153], ["O", 0.1102, 0.7347, 0.5371], ["O", 0.0133, 0.0582, 0.4121], ["Si", 0.1002, 0.2084, 0.4432], ["O", 0.7977, 0.2016, 0.3603], ["O", 0.8048, 0.8009, 0.65], ["Si", 0.9824, 0.6291, 0.4135], ["O", 0.2877, 0.5402, 0.3802], ["O", 0.5738, 0.2603, 0.8662], ["O", 0.4436, 0.1524, 0.4711], ["Si", 0.956, 0.1402, 0.5429], ["O", 0.5222, 0.5546, 0.7921], ["O", 0.909, 0.5643, 0.4641], ["O", 0.8953, 0.0395, 0.8383], ["Si", 0.4876, 0.0734, 0.5095], ["O", 0.6891, 0.1797, 0.2749], ["O", 0.4839, 0.9568, 0.7119], ["Si", 0.2006, 0.634, 0.6489], ["O", 0.0292, 0.861, 0.8014], ["O", 0.6987, 0.944, 0.2982], ["O", 0.8002, 0.4571, 0.9094], ["O", 0.2942, 0.558, 0.6411], ["Ge", 0.6767, 0.9164, 0.832], ["O", 0.839, 0.7932, 0.3055], ["O", 0.8485, 0.9786, 0.5573], ["O", 0.0656, 0.5124, 0.2544], ["O", 0.3036, 0.3221, 0.6368], ["O", 0.9732, 0.7678, 0.4009], ["Ge", 0.3579, 0.7937, 0.7339], ["Ge", 0.0197, 0.5721, 0.5097], ["Si", 0.2574, 0.926, 0.2459], ["O", 0.225, 0.6697, 0.8634], ["O", 0.3603, 0.4801, 0.3017], ["O", 0.5487, 0.7034, 0.3467], ["Si", 0.7733, 0.2814, 0.5596], ["Ge", 0.9102, 0.1639, 0.7158], ["O", 0.3435, 0.1213, 0.3858], ["O", 0.5177, 0.9589, 0.484], ["O", 0.4548, 0.7089, 0.7398], ["O", 0.3664, 0.9938, 0.5489], ["Ge", 0.7697, 0.8212, 0.5262], ["Ge", 0.5584, 0.108, 0.8447], ["O", 0.3764, 0.4592, 0.7134], ["O", 0.0291, 0.2623, 0.6716], ["O", 0.3918, 0.7514, 0.5428], ["O", 0.0811, 0.2207, 0.5791], ["O", 0.1205, 0.8714, 0.2814], ["O", 0.683, 0.0617, 0.8637], ["O", 0.2617, 0.4973, 0.7913], ["O", 0.5574, 0.453, 0.9135], ["O", 0.8887, 0.511, 0.3725], ["O", 0.4118, 0.2064, 0.2992], ["O", 0.0023, 0.8292, 0.7094], ["O", 0.1785, 0.9685, 0.4567], ["Si", 0.4, 0.2252, 0.2427], ["O", 0.2619, 0.239, 0.448], ["Ge", 0.0041, 0.9077, 0.4388], ["O", 0.6198, 0.0522, 0.192], ["O", 0.624, 0.2054, 0.5347], ["O", 0.1008, 0.3472, 0.4266], ["O", 0.7215, 0.6851, 0.5661], ["Ge", 0.2396, 0.6434, 0.2482], ["Si", 0.8777, 0.4835, 0.6152], ["O", 0.9058, 0.6525, 0.2456], ["Si", 0.385, 0.4824, 0.6573], ["Ge", 0.282, 0.8141, 0.561], ["O", 0.588, 0.6485, 0.2532], ["O", 0.9786, 0.6147, 0.7642], ["Si", 0.6204, 0.0524, 0.745], ["Ge", 0.6651, 0.0679, 0.3221], ["O", 0.7165, 0.7797, 0.8402], ["Si", 0.3775, 0.608, 0.3356], ["O", 0.0669, 0.3579, 0.8595], ["O", 0.0677, 0.0287, 0.6466], ["O", 0.8976, 0.9995, 0.7156], ["O", 0.3527, 0.5136, 0.8885], ["Ge", 0.2097, 0.5418, 0.4346], ["Si", 0.6849, 0.6435, 0.8075], ["Ge", 0.6691, 0.7683, 0.3008], ["O", 0.3777, 0.682, 0.4543], ["O", 0.887, 0.8242, 0.4844], ["O", 0.262, 0.7791, 0.6196], ["Si", 0.5697, 0.1129, 0.2341], ["O", 0.9503, 0.9138, 0.2259], ["O", 0.4007, 0.3684, 0.2291], ["O", 0.5493, 0.5667, 0.6389], ["O", 0.5098, 0.0457, 0.3478], ["O", 0.7126, 0.5339, 0.8367], ["O", 0.4247, 0.9897, 0.2587], ["O", 0.6214, 0.7921, 0.4961], ["O", 0.3031, 0.8223, 0.7871], ["O", 0.6771, 0.9615, 0.773], ["O", 0.7964, 0.5642, 0.6287], ["Ge", 0.1228, 0.2056, 0.6364], ["O", 0.4887, 0.7952, 0.8424], ["Ge", 0.2275, 0.5138, 0.8503], ["O", 0.0518, 0.9516, 0.8952], ["O", 0.23, 0.7826, 0.2191], ["H", 0.0061, 0.5537, 0.2495], ["H", 0.8184, 0.6087, 0.2286], ["H", 0.039, 0.9835, 0.2129], ["H", 0.6943, 0.0323, 0.1973], ["H", 0.4314, 0.609, 0.8885], ["H", 0.093, 0.8923, 0.8965], ["H", 0.4714, 0.4433, 0.9006], ["H", 0.883, 0.4873, 0.8907]]}, "structure_after_r2scan": {"lattice_angstrom": [[11.0, 0.0, 0.0], [-5.5, 9.526, 0.0], [0.0, 0.0, 28.633]], "sites_fractional": [["Mo", 0.1999, 0.6106, 0.0535], ["S", 0.867, 0.2786, 0.9987], ["S", 0.866, 0.2761, 0.1081], ["Mo", 0.3665, 0.9438, 0.0528], ["S", 0.033, 0.61, 0.9991], ["S", 0.0339, 0.6112, 0.1083], ["Mo", 0.1997, 0.1106, 0.0529], ["S", 0.8659, 0.7761, 0.9987], ["S", 0.867, 0.7776, 0.108], ["Mo", 0.3661, 0.444, 0.0533], ["S", 0.0329, 0.1108, 0.9985], ["S", 0.0337, 0.1102, 0.1078], ["Mo", 0.5327, 0.7774, 0.0536], ["S", 0.1992, 0.4439, 0.9988], ["S", 0.1992, 0.4432, 0.1079], ["Mo", 0.5329, 0.2782, 0.0529], ["S", 0.1992, 0.9431, 0.9985], ["S", 0.2004, 0.9444, 0.1076], ["Mo", 0.6998, 0.6108, 0.0538], ["S", 0.3662, 0.278, 0.9984], ["S", 0.366, 0.277, 0.1076], ["Mo", 0.8671, 0.9438, 0.0531], ["S", 0.5335, 0.6115, 0.9993], ["S", 0.5323, 0.6104, 0.1082], ["Mo", 0.7, 0.1113, 0.0527], ["S", 0.3664, 0.7765, 0.9985], ["S", 0.3662, 0.7779, 0.1078], ["Mo", 0.8671, 0.444, 0.0541], ["S", 0.5332, 0.1114, 0.998], ["S", 0.5328, 0.1121, 0.1062], ["Mo", 0.033, 0.7769, 0.0534], ["S", 0.7019, 0.4449, 0.0003], ["S", 0.6991, 0.4436, 0.1085], ["Mo", 0.0328, 0.2769, 0.0533], ["S", 0.6997, 0.9435, 0.9986], ["S", 0.7009, 0.9449, 0.1073], ["O", 0.2414, 0.0767, 0.2269], ["O", 0.7511, 0.166, 0.7127], ["Si", 0.4037, 0.5611, 0.7594], ["Ge", 0.7691, 0.3526, 0.3729], ["O", 0.1263, 0.5306, 0.4947], ["Si", 0.4736, 0.8064, 0.4913], ["Si", 0.9568, 0.7519, 0.7572], ["Si", 0.7128, 0.67, 0.6225], ["O", 0.3994, 0.9718, 0.8656], ["O", 0.307, 0.7053, 0.2979], ["O", 0.8634, 0.2404, 0.5318], ["Si", 0.9432, 0.9272, 0.6809], ["Ge", 0.0281, 0.2233, 0.8254], ["O", 0.1514, 0.165, 0.8223], ["Si", 0.4047, 0.5224, 0.2467], ["O", 0.3161, 0.5771, 0.2155], ["Ge", 0.032, 0.9865, 0.8386], ["O", 0.8798, 0.4835, 0.5517], ["O", 0.7886, 0.7038, 0.7609], ["Si", 0.4658, 0.1846, 0.3443], ["O", 0.2126, 0.7067, 0.7012], ["O", 0.6072, 0.3342, 0.3598], ["O", 0.5803, 0.1392, 0.7876], ["O", 0.9694, 0.2613, 0.7749], ["O", 0.5075, 0.2161, 0.2117], ["Si", 0.9272, 0.8053, 0.2644], ["O", 0.13, 0.6679, 0.4165], ["Si", 0.677, 0.4374, 0.8799], ["O", 0.0343, 0.5562, 0.6326], ["Si", 0.3097, 0.1364, 0.4377], ["O", 0.0515, 0.1812, 0.4998], ["Si", 0.3582, 0.8206, 0.8417], ["O", 0.78, 0.3258, 0.6127], ["O", 0.1065, 0.7538, 0.5369], ["O", 0.006, 0.0772, 0.4179], ["Si", 0.1063, 0.2286, 0.4465], ["O", 0.8078, 0.2291, 0.3495], ["O", 0.8042, 0.8134, 0.6516], ["Si", 0.9756, 0.6469, 0.4129], ["O", 0.2657, 0.5541, 0.3772], ["O", 0.587, 0.2683, 0.871], ["O", 0.4454, 0.1669, 0.4684], ["Si", 0.9547, 0.1643, 0.5435], ["O", 0.5265, 0.5626, 0.7895], ["O", 0.9008, 0.5809, 0.4638], ["O", 0.8982, 0.0416, 0.8416], ["Si", 0.4874, 0.0888, 0.5076], ["O", 0.6702, 0.171, 0.2644], ["O", 0.4874, 0.9683, 0.7148], ["Si", 0.2016, 0.6535, 0.6485], ["O", 0.0322, 0.8682, 0.8004], ["O", 0.6984, 0.9545, 0.3003], ["O", 0.8249, 0.4774, 0.9052], ["O", 0.2944, 0.5763, 0.6416], ["Ge", 0.6834, 0.922, 0.8332], ["O", 0.8132, 0.7839, 0.3052], ["O", 0.8428, 0.0016, 0.5554], ["O", 0.0479, 0.5149, 0.2474], ["O", 0.2974, 0.3389, 0.6341], ["O", 0.9657, 0.7865, 0.4016], ["Ge", 0.3587, 0.8049, 0.7356], ["Ge", 0.0167, 0.5936, 0.5078], ["Si", 0.2301, 0.9272, 0.2464], ["O", 0.2331, 0.6749, 0.8654], ["O", 0.3389, 0.4859, 0.2989], ["O", 0.525, 0.7098, 0.3438], ["Si", 0.7746, 0.2998, 0.5563], ["Ge", 0.9131, 0.1764, 0.7214], ["O", 0.3449, 0.1345, 0.3829], ["O", 0.5179, 0.9734, 0.4827], ["O", 0.4513, 0.7157, 0.7397], ["O", 0.365, 0.0092, 0.5466], ["Ge", 0.769, 0.8409, 0.5264], ["Ge", 0.5663, 0.1146, 0.8486], ["O", 0.3736, 0.4681, 0.7123], ["O", 0.0425, 0.284, 0.6812], ["O", 0.3877, 0.7656, 0.5406], ["O", 0.0495, 0.2456, 0.5873], ["O", 0.0915, 0.866, 0.2806], ["O", 0.6897, 0.0655, 0.866], ["O", 0.2654, 0.5026, 0.7928], ["O", 0.5827, 0.4728, 0.9148], ["O", 0.8879, 0.5296, 0.3719], ["O", 0.4139, 0.225, 0.2968], ["O", 0.0075, 0.8453, 0.7083], ["O", 0.1802, 0.9857, 0.4547], ["Si", 0.3851, 0.228, 0.2404], ["O", 0.2668, 0.256, 0.4449], ["Ge", 0.0039, 0.926, 0.4402], ["O", 0.546, 0.9843, 0.1958], ["O", 0.6223, 0.2206, 0.5336], ["O", 0.1017, 0.3649, 0.4304], ["O", 0.722, 0.7072, 0.567], ["Ge", 0.2211, 0.6493, 0.2431], ["Si", 0.8782, 0.4985, 0.6139], ["O", 0.8824, 0.6508, 0.2422], ["Si", 0.3826, 0.497, 0.6565], ["Ge", 0.2798, 0.8299, 0.5591], ["O", 0.5685, 0.6559, 0.2515], ["O", 0.9857, 0.6271, 0.7603], ["Si", 0.6241, 0.0621, 0.7479], ["Ge", 0.6693, 0.0887, 0.3164], ["O", 0.721, 0.7826, 0.8393], ["Si", 0.3552, 0.6153, 0.3319], ["O", 0.0782, 0.3645, 0.8638], ["O", 0.0623, 0.0458, 0.6457], ["O", 0.9004, 0.012, 0.7177], ["O", 0.3662, 0.5197, 0.8888], ["Ge", 0.205, 0.5607, 0.4341], ["Si", 0.6882, 0.6474, 0.806], ["Ge", 0.6499, 0.7742, 0.2993], ["O", 0.3775, 0.6951, 0.4524], ["O", 0.8927, 0.8445, 0.4876], ["O", 0.2635, 0.7964, 0.618], ["Si", 0.5329, 0.0906, 0.2311], ["O", 0.9173, 0.9102, 0.2266], ["O", 0.3916, 0.3753, 0.2274], ["O", 0.5475, 0.5813, 0.6385], ["O", 0.5189, 0.0687, 0.3455], ["O", 0.7141, 0.5342, 0.8336], ["O", 0.3933, 0.9888, 0.2629], ["O", 0.6195, 0.8046, 0.4954], ["O", 0.3048, 0.8283, 0.7896], ["O", 0.6826, 0.9701, 0.7745], ["O", 0.7927, 0.5755, 0.6271], ["Ge", 0.1168, 0.2242, 0.6393], ["O", 0.4951, 0.8008, 0.8423], ["Ge", 0.2378, 0.5201, 0.8524], ["O", 0.0527, 0.948, 0.8959], ["O", 0.2091, 0.7904, 0.2163], ["H", 0.9857, 0.5538, 0.2441], ["H", 0.7922, 0.6019, 0.227], ["H", 0.0004, 0.9805, 0.211], ["H", 0.6323, 0.0073, 0.18], ["H", 0.4452, 0.6151, 0.889], ["H", 0.0924, 0.8872, 0.8974], ["H", 0.4906, 0.4527, 0.9043], ["H", 0.9069, 0.5224, 0.8856]]}, "definitions": "The barrier for holes is the channel's valence edge less the insulator's, and that for electrons is the insulator's conduction edge less the channel's. By our own rule, the glass's valence edge passes over one filled level for every 20 anions, which in oxides usually puts it 0.2 to 0.7 eV under the highest, and with nitrogen can put it further. Its conduction edge passes over up to as many empty levels that are spread over fewer than ten atoms.", "run_times": ["r²SCAN and HSE06 on the channel in our DFT code, 2 runs (3 to 12 atoms): 8 to 30 s each on 16 vCPUs (AMD EPYC, Intel Xeon).", "melt, quench and vibrations of the glass with PET-MAD, 6 runs (114 atoms): 1,279 to 2,424 s each on 4 vCPUs (AMD EPYC, Intel Xeon).", "r²SCAN relaxation of the glass in our DFT code, 6 runs (114 atoms): 92 to 279 s each on 16 vCPUs (AMD EPYC, Intel Xeon).", "levels of the glass in our DFT code, once with HSE06 and twice with dielectric-dependent PBE0, 6 runs (114 atoms): 265 to 495 s each on 16 vCPUs (AMD EPYC, Intel Xeon).", "melt and quench of the film with PET-MAD, 16 runs (138 atoms): 881 to 2,428 s each on 4 vCPUs (AMD EPYC, Intel Xeon).", "relaxation of the sheet on the film with PET-MAD and D3, 16 runs (174 atoms): 375 to 649 s each on 4 vCPUs (AMD EPYC, Intel Xeon).", "r²SCAN+rVV10 relaxation of the stack in our DFT code, 16 runs (174 atoms): 62 to 186 s each on 16 vCPUs (AMD EPYC, Intel Xeon)."]}